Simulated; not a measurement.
{"material": "amorphous SiO₂/largely crystalline HfO₂ with an oxide layer of 75% Ac and 25% Sr", "family": "dipole layers between amorphous silica and largely crystalline hafnia", "design": {"dopant": "Ac", "codopant": "Sr", "share": 25}, "added_cations_1e14_per_cm2": {"Ac": 5.44, "Sr": 1.81}, "method": "Learned potentials made this structure. NEP89 quenched the two films, and PET-MAD relaxed them, and then, with every mass set to 25 u, melted the middle of the stack at 5000 K, held it at 3200 K for 4.5 ps, cooled it to 1400 K in 9 ps and then to 100 K, and relaxed it. r²SCAN at 500 eV (PAW, Γ point, dipole correction) then relaxed it for up to 12 steps, towards 0.12 eV/Å. Atoms tagged 0 stayed where the potentials put them, and those tagged 2 moved as one body. The undoped stacks' and crystalline oxides' values were calculated beforehand in the DFT code, with the same PAW files. A threshold shift is the vacuum step of a blank, which is the same stack with a layer of HfO₂, less this stack's.", "check_against_measurements": "This method missed its check: for six elements, differences between mean shifts were 0.32 V off, where 0.25 was allowed and predicting no change gives 0.44. That supports a large change's direction, and not its size. The other quantities are unchecked. No measured shift was compared for Ac. Measured with Sr alone, in other stacks: the most negative of five caps of unknown dose (Kirsch et al., Applied Physics Letters, 2008), whose shifts were 0.25 to 0.6 V in size (Sivasubramani et al., VLSI Symposium 2007).", "limits": "There is no silicon channel, gate metal or fixed charge, and the layer was put at the interface by hand. The potentials have no explicit long-range electrostatics. PET-MAD's energies favour large dipoles more than r²SCAN's do, so it probably exaggerates differences between layers. The slab's free faces can set its gap. The melt's height is fixed by an assumed volume for each oxide, which the added thickness mostly repeats.", "note": "This is one small glass. Its step scatters from glass to glass by 0.6 to 1.2 V, depending on the layer, so only the mean of many is a prediction. A state's shares are as the DFT code divides it among the atoms, and another division would give other shares.", "zero_of_the_shifts": "The blank only adds HfO₂ to HfO₂, which should shift nothing, yet its vacuum step lies 0.26 ± 0.05 V from that of the stack with no layer, for an unknown cause. So the zero of these shifts is unsure by about that much, and those from the blank were mostly more negative than the measured ones.", "threshold_shift_of_all_cells_V": {"mean": -0.721, "standard_error": 0.079, "cells": 128, "mean_from_the_stack_with_no_layer": -0.456}, "r2SCAN": {"vacuum_step_hafnia_less_silica_eV": -1.968, "slab_gap_eV": 3.194, "highest_filled_state_shares": {"O": 0.92, "Si": 0.0, "Hf": 0.01, "Ac": 0.06, "Sr": 0.01}, "lowest_empty_state_shares": {"O": 0.45, "Si": 0.0, "Hf": 0.54, "Ac": 0.0, "Sr": 0.0}, "threshold_shift_V": 0.324, "largest_force_left_eV_per_angstrom": 0.085, "dopants": {"Ac": {"effective_coordination_number": 5.34, "oxygen_bond_angstrom": 2.549, "share_of_its_oxygens_on_Si": 0.38, "share_of_its_oxygens_on_Hf": 0.43}, "Sr": {"effective_coordination_number": 5.26, "oxygen_bond_angstrom": 2.507, "share_of_its_oxygens_on_Si": 0.22, "share_of_its_oxygens_on_Hf": 0.67}}, "Si_O_Si_bridges": 44, "oxygens_on_one_Si": 8, "O_O_bonds": 0}, "structure_from_the_learned_potentials": {"cell_angstrom": [10.5, 10.5, 30.0], "elements": "O Si Si O O Si Si O O Si O O Si O O O O O Si O O O O O O O O O Si O O Si O O O Si Si O O O Si O O O Si O O Si O O Si Si Si O Si O O O O Si O O Si Si Si O Si Si O O O O O O Hf O Hf Hf O O O O Hf Hf O Hf O O O O O O Hf Hf O O Hf Hf O O Hf O O Hf Hf O O O O Hf Hf O O Hf O O Hf O O O O O Hf O O Hf O Hf O Hf O O O O Hf O O O Hf O O O O Hf Ac O O O O Ac O Ac O O Sr O Ac O Ac O Sr Ac O", "tags": "0111010000010110100011110101010100000000111101111010001110010101110110011122112221212211122212112211221222211112112111221212121112222212112211211111111111111111111", "positions_angstrom": [[0.079, 10.281, 7.847], [7.639, 7.066, 12.763], [7.876, 5.07, 10.577], [0.971, 3.816, 10.055], [1.404, 2.57, 7.643], [6.326, 2.864, 9.229], [5.028, 10.358, 7.211], [2.867, 2.865, 5.533], [10.083, 4.404, 7.867], [9.795, 4.608, 6.255], [2.537, 8.238, 8.615], [8.252, 0.11, 14.922], [1.362, 2.436, 6.022], [6.622, 4.296, 9.922], [7.068, 2.514, 14.202], [9.0, 10.304, 5.688], [8.41, 6.417, 9.788], [5.268, 10.115, 8.79], [1.043, 3.939, 8.443], [8.203, 4.44, 5.904], [8.547, 9.152, 9.264], [3.596, 1.077, 13.393], [0.133, 2.386, 12.141], [0.064, 8.068, 10.403], [4.459, 1.349, 6.908], [0.319, 10.328, 12.576], [0.972, 0.906, 5.631], [4.842, 0.067, 11.282], [0.024, 10.211, 6.21], [8.681, 6.9, 13.976], [4.045, 9.175, 6.678], [7.498, 0.984, 13.801], [6.815, 3.069, 7.687], [0.403, 8.743, 5.688], [2.076, 5.134, 8.048], [9.358, 0.05, 8.899], [3.682, 5.298, 8.27], [0.218, 3.483, 5.495], [10.279, 6.094, 5.805], [7.656, 1.917, 5.568], [4.639, 10.466, 12.898], [4.141, 6.542, 14.641], [6.101, 0.156, 13.537], [0.006, 5.001, 12.476], [0.621, 7.326, 6.428], [4.061, 5.338, 9.828], [7.379, 5.613, 12.057], [5.426, 0.76, 9.959], [6.916, 1.501, 10.014], [2.228, 7.192, 6.218], [4.609, 7.475, 13.394], [4.264, 2.882, 6.379], [7.805, 0.562, 6.433], [8.265, 0.832, 7.978], [9.916, 0.92, 11.844], [4.793, 2.237, 9.519], [8.987, 3.926, 10.715], [6.435, 10.212, 6.429], [4.238, 3.925, 7.636], [3.234, 5.803, 11.137], [4.31, 6.599, 7.516], [2.943, 4.66, 12.199], [3.308, 7.849, 7.227], [10.483, 3.834, 11.383], [1.221, 7.545, 9.338], [9.863, 0.779, 10.218], [7.058, 3.302, 6.116], [8.932, 7.917, 10.211], [4.05, 9.016, 13.416], [5.545, 3.432, 5.5], [0.199, 7.421, 8.013], [6.249, 7.615, 13.391], [9.52, 7.417, 20.851], [6.78, 6.024, 16.076], [4.272, 3.898, 22.979], [0.39, 3.901, 24.454], [8.746, 9.082, 19.641], [4.945, 6.173, 16.643], [5.687, 5.653, 22.497], [3.158, 5.648, 22.691], [2.832, 0.396, 24.502], [5.253, 5.699, 18.768], [6.936, 2.147, 24.08], [10.373, 5.74, 20.364], [8.409, 5.648, 22.692], [6.936, 9.146, 24.08], [3.202, 9.176, 19.046], [7.315, 0.029, 19.271], [10.034, 5.166, 18.454], [8.081, 7.396, 24.504], [5.641, 3.901, 24.452], [5.685, 2.151, 22.494], [5.532, 2.778, 17.522], [1.687, 9.145, 24.081], [0.539, 5.924, 15.575], [9.678, 3.78, 20.864], [1.686, 5.647, 24.082], [4.273, 7.398, 22.981], [7.083, 8.014, 19.993], [5.052, 8.255, 16.835], [1.686, 2.147, 24.08], [0.391, 0.4, 24.453], [1.653, 3.409, 19.844], [9.524, 3.898, 22.98], [9.523, 7.399, 22.98], [0.39, 7.402, 24.456], [0.436, 2.152, 22.496], [0.383, 9.195, 19.356], [10.039, 2.783, 15.796], [6.267, 6.378, 20.405], [3.328, 5.687, 19.731], [3.159, 9.147, 22.692], [1.856, 0.728, 20.554], [8.462, 3.864, 18.833], [8.082, 0.396, 24.502], [1.623, 6.762, 20.137], [0.182, 1.998, 20.378], [5.627, 0.91, 16.956], [2.831, 7.394, 24.504], [3.158, 2.149, 22.691], [4.089, 4.015, 20.806], [8.408, 9.148, 22.692], [4.224, 9.924, 17.47], [2.832, 3.897, 24.505], [9.671, 2.24, 18.704], [9.522, 0.398, 22.979], [4.713, 0.73, 20.741], [6.666, 1.194, 20.645], [7.846, 5.291, 20.013], [4.272, 0.398, 22.979], [5.64, 0.402, 24.452], [0.438, 5.652, 22.497], [8.409, 2.149, 22.69], [5.64, 7.401, 24.455], [1.898, 9.132, 20.479], [0.437, 9.151, 22.496], [6.61, 2.726, 19.467], [3.762, 2.274, 18.365], [6.937, 5.647, 24.081], [5.687, 9.151, 22.497], [4.276, 7.085, 20.82], [9.315, 0.468, 20.877], [8.082, 3.897, 24.504], [3.301, 2.227, 20.236], [4.173, 3.424, 13.822], [7.488, 3.424, 17.147], [8.294, 8.11, 11.703], [2.883, 5.921, 17.762], [4.113, 6.921, 11.954], [0.604, 7.112, 13.447], [8.974, 8.817, 17.693], [1.322, 0.678, 14.579], [4.735, 4.074, 16.248], [1.908, 6.569, 10.497], [8.442, 0.957, 17.059], [2.63, 10.131, 16.461], [8.503, 4.344, 14.932], [0.642, 8.794, 15.068], [1.368, 3.979, 16.799], [8.412, 1.01, 12.449], [7.482, 8.36, 15.769], [0.961, 7.946, 17.132], [2.365, 2.899, 15.002]]}, "structure_after_r2SCAN": {"cell_angstrom": [10.5, 10.5, 30.0], "elements": "O Si Si O O Si Si O O Si O O Si O O O O O Si O O O O O O O O O Si O O Si O O O Si Si O O O Si O O O Si O O Si O O Si Si Si O Si O O O O Si O O Si Si Si O Si Si O O O O O O Hf O Hf Hf O O O O Hf Hf O Hf O O O O O O Hf Hf O O Hf Hf O O Hf O O Hf Hf O O O O Hf Hf O O Hf O O Hf O O O O O Hf O O Hf O Hf O Hf O O O O Hf O O O Hf O O O O Hf Ac O O O O Ac O Ac O O Sr O Ac O Ac O Sr Ac O", "tags": "0111010000010110100011110101010100000000111101111010001110010101110110011122112221212211122212112211221222211112112111221212121112222212112211211111111111111111111", "positions_angstrom": [[0.079, 10.281, 7.847], [7.669, 7.246, 12.646], [7.896, 5.116, 10.568], [0.985, 3.83, 10.054], [1.404, 2.57, 7.643], [6.352, 2.886, 9.235], [5.028, 10.358, 7.211], [2.867, 2.865, 5.533], [10.083, 4.404, 7.867], [9.795, 4.608, 6.255], [2.537, 8.238, 8.615], [8.312, 0.5, 14.915], [1.362, 2.436, 6.022], [6.634, 4.317, 9.944], [7.273, 2.877, 14.014], [9.0, 10.304, 5.688], [8.441, 6.413, 9.713], [5.268, 10.115, 8.79], [1.043, 3.939, 8.443], [8.203, 4.44, 5.904], [8.557, 9.132, 9.119], [3.611, 1.332, 13.082], [0.131, 2.421, 12.122], [0.052, 8.096, 10.366], [4.459, 1.349, 6.908], [0.321, 10.338, 12.512], [0.972, 0.906, 5.631], [5.03, 0.028, 11.263], [0.024, 10.211, 6.21], [8.796, 7.182, 13.78], [4.045, 9.175, 6.678], [7.554, 1.292, 13.749], [6.815, 3.069, 7.687], [0.403, 8.743, 5.688], [2.076, 5.134, 8.048], [9.358, 0.05, 8.899], [3.682, 5.298, 8.27], [0.218, 3.483, 5.495], [10.279, 6.094, 5.805], [7.656, 1.917, 5.568], [4.696, 10.691, 12.843], [4.291, 6.824, 14.574], [6.071, 0.575, 13.595], [0.053, 5.068, 12.47], [0.621, 7.326, 6.428], [4.082, 5.42, 9.818], [7.414, 5.74, 12.024], [5.496, 0.767, 9.935], [6.973, 1.528, 9.982], [2.228, 7.192, 6.218], [4.671, 7.728, 13.3], [4.264, 2.882, 6.379], [7.805, 0.562, 6.433], [8.265, 0.832, 7.978], [9.913, 0.943, 11.82], [4.829, 2.242, 9.527], [9.004, 3.975, 10.729], [6.435, 10.212, 6.429], [4.238, 3.925, 7.636], [3.289, 5.932, 11.138], [4.31, 6.599, 7.516], [3.1, 4.81, 12.226], [3.308, 7.849, 7.227], [10.509, 3.89, 11.388], [1.224, 7.555, 9.33], [9.868, 0.789, 10.196], [7.058, 3.302, 6.116], [8.93, 7.928, 10.092], [4.119, 9.261, 13.404], [5.545, 3.432, 5.5], [0.199, 7.421, 8.013], [6.3, 7.851, 13.231], [9.964, 8.102, 20.694], [7.12, 6.459, 15.99], [4.733, 4.614, 22.815], [0.851, 4.617, 24.289], [9.142, 9.703, 19.482], [5.284, 6.608, 16.459], [6.148, 6.369, 22.332], [3.619, 6.364, 22.527], [3.293, 1.113, 24.338], [5.585, 6.334, 18.606], [7.396, 2.863, 23.915], [10.799, 6.415, 20.188], [8.87, 6.365, 22.527], [7.397, 9.863, 23.916], [3.662, 9.856, 18.891], [7.794, 0.711, 19.109], [10.434, 5.877, 18.295], [8.542, 8.113, 24.339], [6.102, 4.617, 24.287], [6.146, 2.867, 22.33], [5.969, 3.275, 17.33], [2.148, 9.862, 23.917], [0.691, 6.193, 15.383], [10.085, 4.472, 20.699], [2.147, 6.363, 23.918], [4.734, 8.114, 22.816], [7.479, 8.659, 19.897], [5.43, 8.692, 16.593], [2.147, 2.863, 23.915], [0.852, 1.117, 24.289], [2.128, 4.22, 19.796], [9.985, 4.614, 22.815], [9.984, 8.116, 22.816], [0.851, 8.119, 24.291], [0.897, 2.868, 22.332], [0.782, 9.929, 19.155], [10.477, 2.951, 15.541], [6.623, 7.018, 20.212], [3.692, 6.276, 19.549], [3.62, 9.863, 22.527], [2.289, 1.455, 20.35], [8.877, 4.53, 18.628], [8.543, 1.113, 24.338], [2.029, 7.474, 19.926], [0.639, 2.72, 20.2], [5.838, 1.412, 16.801], [3.292, 8.111, 24.34], [3.619, 2.866, 22.526], [4.592, 4.698, 20.699], [8.869, 9.865, 22.527], [4.546, 10.336, 17.158], [3.293, 4.613, 24.341], [10.25, 3.0, 18.468], [9.983, 1.115, 22.814], [5.166, 1.443, 20.616], [7.147, 1.865, 20.491], [8.219, 5.946, 19.81], [4.732, 1.115, 22.814], [6.101, 1.118, 24.288], [0.898, 6.369, 22.333], [8.87, 2.865, 22.525], [6.101, 8.117, 24.291], [2.306, 9.818, 20.248], [0.898, 9.867, 22.331], [7.073, 3.376, 19.324], [4.19, 3.095, 18.265], [7.398, 6.363, 23.917], [6.148, 9.867, 22.332], [4.664, 7.727, 20.665], [9.733, 1.256, 20.727], [8.543, 4.613, 24.34], [3.771, 2.93, 20.109], [4.539, 3.59, 13.732], [7.962, 3.881, 16.977], [8.224, 8.245, 11.509], [3.204, 6.405, 17.601], [4.077, 7.173, 11.886], [0.701, 7.565, 13.257], [9.314, 9.293, 17.604], [1.494, 1.057, 14.434], [5.148, 4.519, 16.075], [1.909, 6.611, 10.504], [8.997, 1.483, 16.893], [2.896, 10.378, 16.226], [8.987, 4.67, 14.659], [0.658, 9.123, 14.989], [1.741, 4.354, 16.662], [8.393, 1.058, 12.364], [7.923, 8.71, 15.657], [1.233, 8.265, 16.992], [2.829, 3.054, 15.098]]}, "run_times": ["melt and quench of 2 cells with the learned potential PET-MAD, 64 runs (163 atoms): 2,123 to 6,211 s each on 4 vCPUs (AMD EPYC, Intel Xeon).", "r²SCAN relaxation, 128 runs (163 atoms): 343 to 2,501 s each on 16 vCPUs (AMD EPYC, Intel Xeon).", "HSE06 single point, 4 runs (163 atoms): 776 to 2,224 s each on 16 vCPUs (AMD EPYC, Intel Xeon)."]}